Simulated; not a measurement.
{"series": "Guests put into the same voids of amorphous Ti₃₈B₂₅N₃₇, in which only the guest changes", "guest": "W", "host": "amorphous Ti₃₈B₂₅N₃₇", "what": "One extra W atom, put in turn into each cell's roomiest void and the roomiest that lies 4.5 Å or more from that, and the lowest way that was found out of the place in which it comes to rest. That can be the site of a host atom, which it has pushed away. These are single hops, often uphill or with neighbours moving too, and not a path across the film.", "method": "Plane-wave PAW DFT in our DFT code, in neutral cells at the host's own lattice, with a Gaussian smearing of 0.1 eV and no vibrational terms. r²SCAN relaxed the atoms to about 0.025 eV/Å, and ran climbing-image elastic bands to 0.06, at the one k-point (¼, ¼, ¼) and without the program's default test that a top has only one unstable direction. Its energies are single points with a search for lower electronic states, on a shifted 2×2×2 mesh, with a smooth cutoff centred on 510 eV, and are extrapolated to no smearing. PBEsol and RPBE have the same structures, scaled to the host's volume in that functional, with no relaxation or search of their own, so a very low barrier can come out negative. They start from r²SCAN's state, or for a foreign guest from V to Ni afresh, with a moment on it.", "search": "The learned potential PET-MAD-S 1.6 let the guest fall, up to six times, to any lower state that it found within 2 Å or behind a barrier under 0.3 eV. It then pulled it in up to 16 directions until it rested in a well 2 Å or more away, and relaxed up to six of those paths. r²SCAN ran up to four of the lowest. From r²SCAN's start, another learned potential then made bands to up to 32 points around the guest, and r²SCAN ran up to three of the lowest. Where r²SCAN met a lower start, both searches proposed again from there, for up to six rounds in all. r²SCAN's lowest band from the last start that moves the guest 1.8 Å or more is given, with any that ends in a well preferred. In 2 of the voids a like guest's result pointed to a much lower path or site, so its path, or its whole structure with this guest in its place, was tried too, with more rounds from any lower start. ", "definitions": "The solution energy is the cell's with the guest, less the host's and that of an atom of the guest's element. Where the host relaxed to a lower state once the guest was taken out, that state is the reference (host_settled_by_eV). The barrier is the path's top over its start, and the top over the element is the sum of those two. Any settling of the glass along the path counts in its top and end. An element's reference is its crystal, relaxed in each functional: body-centred cubic W. A rate is (kT/h) exp(−barrier/kT), with that prefactor assumed, for a guest that is already at the start. It ignores the hop back, and so is no rate of diffusion. Neighbours lie within 0.45 Å of the sum of the two covalent radii. Charges and volumes are Bader's, and are null where the program warned of unstable basins at or beside the guest, and for Be, whose charges proved erratic. Moments are Hirshfeld's, and in a host that is otherwise no magnet a small one on the cell alone may be an artefact. atoms_near lists those within 3.6 Å of the guest, by their x, y and z from it in Å. band is at the one k-point, and gives each image's distance of the guest from its start in Å, and its energy in eV. Of the other bands, an unfinished one was usually stopped as too high, so its top is no saddle, and one to no well ends under 0.05 eV below its top. band's_warnings are the program's own codes. estimated_change_at_a_relaxed_volume_eV comes from the pressures and the bulk modulus, and isn't included in any value.", "lab_check": "This missed its check. It rests on three loose measurements of Cu's activation energy, with a mark of 25% on average. The last probably includes the energy of solution, and our mean top over the element is 58% under it. We found no value that we could use for amorphous Ta–N, Ta–Si–N, Ti–Si–N, W–N or a carbide. In 32 scored cases in metallic glasses the same barrier was on average 53% off, and too low in all. So these single hops' barriers and rates shouldn't be taken for those of long-range diffusion. No solution energy was checked.", "known_errors": "Sites differ, so in nitrides and carbides a case's mean solution energy has a standard error of about 0.24 eV (34% of its typical size), and its mean barrier one of 0.23 eV (18%). In other hosts those are 0.16 eV (26%) and 0.18 eV (16%). A missed path leaves a barrier too high, and a missed site leaves a solution energy too high and usually its barrier too low. A settling of the glass that no run exposed counts as binding, and leaves a solution energy too low. The later rounds of the search lowered the first round's top by over 0.1 eV in 161 of 791 voids. In 5% of hops the motion across the top is chiefly the host's, so the barrier of the guest's own step may differ. In 15 cases, a search twice as hard from another seed moved 90 solution energies by a mean of 0.24 eV (31% of their mean size): 22 down and 14 up by over 0.1 eV, and at worst by 2.0. It moved 88 barriers by a mean of 0.29 eV (22% of their mean size): 22 down and 24 up by over 0.1 eV, and at worst by 2.5. It moved those 15 cases' mean barriers by a mean of 0.16 eV (12% of their mean size). Going from the one k-point to the mesh moved 1309 barriers of voids and vacancies by a mean of 0.05 eV (5% of their mean size), and a 3×3×3 mesh then moved 16 voids' barriers by a mean of 0.02 eV (1% of their mean size). VASP's r²SCAN, on the same structures, differed from 23 barriers by a mean of 0.005 eV (0.5% of their mean size). The test of a top's order left 13 voids' barriers unchanged, 12 of them in metallic glasses. Three more, in trial cells of nitrides, gave no comparison, as the repeat found a lower start. No larger cell was tried.", "the_host": {"cells": "3 periodic cells with no surface, chosen from four or five for a low energy and no strong Bragg peak, though so small a cell can be partly ordered or demixed. Learned potentials quenched them from the melt (NEP89, under 1 GPa, at about 7 and 8 K/ps; PET-MAD-S 1.6 at about 300 K/ps), with springs to keep hot anions from pairing. The learned PET-MAD-S 1.6 annealed each briefly and kept whichever of 400 or more local disturbances, swaps of unlike atoms among them, lowered it, and r²SCAN relaxed it to about zero stress. Such a glass can still settle further, and a deposited film can be more porous, less pure or crystalline.", "atoms_in_a_cell": {"B": 30, "N": 45, "Ti": 45}, "in_r²SCAN_without_spin": {"density_g_cm3": 4.27, "one_cell's_rough_bulk_modulus_GPa": 180, "states_at_the_Fermi_level_per_eV_and_atom": 0.31, "mean_Bader_charges_e": {"B": 0.27, "N": -1.88, "Ti": 1.7}}}, "over_the_voids": {"solution_energy_eV": {"count": 6, "mean": {"r²SCAN": 0.89, "PBEsol": 0.28, "RPBE": 0.91}, "r²SCAN's_range": [-0.07, 2.55], "r²SCAN's_standard_error": 0.37, "methods'_agreement_beyond_0.05_eV": {"on_each_member's_sign": {"agree": 5, "disagree": 1}, "on_each_pair's_order": {"agree": 14, "disagree": 0, "too_close_to_tell": 1}}}, "barrier_eV": {"count": 6, "mean": {"r²SCAN": 2.41, "PBEsol": 2.48, "RPBE": 2.25}, "r²SCAN's_range": [1.34, 4.1], "r²SCAN's_standard_error": 0.38, "methods'_agreement_beyond_0.05_eV": {"on_each_member's_sign": {"agree": 6, "disagree": 0}, "on_each_pair's_order": {"agree": 13, "disagree": 0, "too_close_to_tell": 2}}}, "top_over_the_element_eV": {"count": 6, "mean": {"r²SCAN": 3.3, "PBEsol": 2.76, "RPBE": 3.16}, "r²SCAN's_range": [2.76, 4.04], "r²SCAN's_standard_error": 0.23, "methods'_agreement_beyond_0.05_eV": {"on_each_member's_sign": {"agree": 6, "disagree": 0}, "on_each_pair's_order": {"agree": 13, "disagree": 0, "too_close_to_tell": 2}}}}, "voids": [{"cell": 1, "solution_energy_eV": {"r²SCAN": 1.06, "PBEsol": 0.37, "RPBE": 1.1}, "barrier_eV": {"r²SCAN": 2.33, "PBEsol": 2.43, "RPBE": 2.32}, "top_over_the_element_eV": {"r²SCAN": 3.4, "PBEsol": 2.8, "RPBE": 3.42}, "end_over_start_eV": {"r²SCAN": 1.27, "PBEsol": 1.49, "RPBE": 1.17}, "log10_of_the_hop's_rate_per_s": {"100 °C": {"r²SCAN": -18.6, "PBEsol": -20.0, "RPBE": -18.4, "spread": 1.6}, "400 °C": {"r²SCAN": -4.3, "PBEsol": -5.1, "RPBE": -4.2, "spread": 0.9}}, "in_r²SCAN": {"start's_distance_from_the_void_Å": 1.0, "at_the_start": {"neighbours": {"B": {"count": 2, "shortest_Å": 2.22, "mean_Å": 2.28}, "N": {"count": 4, "shortest_Å": 2.08, "mean_Å": 2.16}, "Ti": {"count": 8, "shortest_Å": 2.59, "mean_Å": 2.95}}, "charge_e": 0.94, "volume_Å³": 15.6, "moment_μB": 0.0, "atoms_near": "N -0.94 -1.83 -0.33; N 1.22 1.77 -0.09; N -1.88 0.87 -0.70; N 1.72 -1.31 0.44; B -0.95 -1.64 1.15; B -1.02 -0.04 2.11; Ti -0.54 2.23 -1.19; Ti 2.58 0.48 0.45; Ti -2.70 -0.45 0.45; Ti 1.09 -1.08 2.32; Ti 0.61 2.03 1.97; Ti 0.62 -3.13 0.41; Ti -0.44 -2.38 -2.21; N 2.06 0.64 2.48; Ti 0.07 0.22 -3.44; N 1.24 -1.38 -2.95; B 1.54 3.09 -0.66; N -1.55 -1.01 -3.03"}, "host_atoms_displaced_over_1_Å_at_the_start": {}, "rise_in_the_cell's_pressure_on_insertion_GPa": 0.49, "estimated_change_at_a_relaxed_volume_eV": {"solution_energy": -0.01, "barrier": 0.0}, "at_the_top": {"neighbours": {"N": {"count": 5, "shortest_Å": 2.09, "mean_Å": 2.24}, "Ti": {"count": 8, "shortest_Å": 2.56, "mean_Å": 2.91}}, "charge_e": 0.94, "volume_Å³": 15.8, "moment_μB": 0.0, "atoms_near": "N 0.77 -0.73 1.80; N 0.03 -0.79 -1.96; N -1.78 -0.95 0.77; N 2.24 0.55 -0.28; N 0.11 2.27 1.05; Ti 1.54 1.05 1.75; Ti -1.65 -1.71 -1.14; Ti 2.14 -1.56 0.00; Ti -1.13 0.88 -2.49; Ti -0.40 -2.41 1.57; Ti 1.72 0.38 -2.35; B 1.07 -1.81 -2.16; Ti -1.62 2.59 -0.06; B -1.97 -0.86 2.21; N -2.72 -0.34 -2.05; N 0.60 1.98 -2.78; B 0.33 -3.48 -0.52; N -3.16 1.56 0.29"}, "moving_most_across_the_top": "Ti, 2.7 Å from the guest", "at_the_end": {"neighbours": {"B": {"count": 2, "shortest_Å": 2.21, "mean_Å": 2.55}, "N": {"count": 3, "shortest_Å": 1.97, "mean_Å": 2.0}, "Ti": {"count": 7, "shortest_Å": 2.56, "mean_Å": 2.93}}, "charge_e": 1.01, "volume_Å³": 16.4, "moment_μB": 0.0, "cell's_moment_μB": 0.6}, "jump_Å": 2.69, "neighbours_left_behind": 9, "other_atoms_that_moved_over_1_Å": ["Ti 1.5"], "band": [[0.0, 0.0], [0.3, 0.96], [0.9, 1.57], [1.4, 2.18], [1.7, 2.35], [2.2, 1.97], [2.4, 1.56], [2.7, 1.33]], "other_bands'_tops_eV": ["2.35", "2.51 (unfinished)", "2.51 (unfinished)", "2.68 (unfinished)", "2.73 (unfinished)"], "moved_with_spin": false, "rise_in_the_cell's_pressure_from_start_to_top_GPa": -0.01}}, {"cell": 1, "solution_energy_eV": {"r²SCAN": 0.76, "PBEsol": 0.28, "RPBE": 0.83}, "barrier_eV": {"r²SCAN": 1.99, "PBEsol": 1.85, "RPBE": 1.88}, "top_over_the_element_eV": {"r²SCAN": 2.76, "PBEsol": 2.12, "RPBE": 2.71}, "end_over_start_eV": {"r²SCAN": 1.02, "PBEsol": 0.95, "RPBE": 0.97}, "log10_of_the_hop's_rate_per_s": {"100 °C": {"r²SCAN": -14.1, "PBEsol": -12.1, "RPBE": -12.5, "spread": 2.0}, "400 °C": {"r²SCAN": -1.8, "PBEsol": -0.7, "RPBE": -0.9, "spread": 1.1}}, "in_r²SCAN": {"start's_distance_from_the_void_Å": 0.5, "at_the_start": {"neighbours": {"B": {"count": 3, "shortest_Å": 2.27, "mean_Å": 2.29}, "N": {"count": 3, "shortest_Å": 2.1, "mean_Å": 2.22}, "Ti": {"count": 8, "shortest_Å": 2.67, "mean_Å": 2.94}}, "charge_e": 0.65, "volume_Å³": 16.7, "moment_μB": 0.0, "atoms_near": "N 0.48 0.40 2.01; N 1.56 -1.61 -0.21; B 0.44 0.01 -2.23; B 0.68 -1.65 -1.43; N -2.07 -0.94 0.31; B 1.38 1.30 -1.30; Ti -1.61 -1.29 -1.70; Ti 1.77 -1.20 1.71; Ti -0.84 2.18 -1.51; Ti -0.68 2.08 1.92; Ti 2.12 1.60 1.23; Ti -1.06 -0.95 2.69; Ti -0.14 -3.11 0.26; N 0.10 -2.40 2.18; Ti 3.17 -0.28 -0.82; B -1.05 0.35 -3.10; B 0.69 -1.54 -3.09; B -3.21 -0.82 1.22"}, "host_atoms_displaced_over_1_Å_at_the_start": {}, "rise_in_the_cell's_pressure_on_insertion_GPa": 0.47, "estimated_change_at_a_relaxed_volume_eV": {"solution_energy": -0.01, "barrier": 0.0}, "at_the_top": {"neighbours": {"B": {"count": 3, "shortest_Å": 2.36, "mean_Å": 2.53}, "N": {"count": 5, "shortest_Å": 2.01, "mean_Å": 2.36}, "Ti": {"count": 4, "shortest_Å": 2.54, "mean_Å": 2.71}}, "charge_e": 1.07, "volume_Å³": 15.7, "moment_μB": 0.0, "atoms_near": "N -0.96 -1.76 -0.04; N 1.73 -0.28 1.43; N -0.10 2.29 0.10; B 1.48 -0.52 -1.77; B -1.36 1.92 -0.56; N -0.92 0.37 2.23; Ti 0.79 1.50 1.89; Ti 0.51 1.47 -2.06; N -2.46 1.25 0.14; Ti -0.13 -2.01 -1.91; B -2.06 -1.65 0.94; Ti 0.24 -1.81 2.29; B -1.73 -0.83 2.59; B 2.80 0.64 -1.62; B 2.10 -2.17 -1.85; N -1.58 2.51 -1.95; B 0.56 -0.58 -3.49"}, "moving_most_across_the_top": "the guest", "at_the_end": {"neighbours": {"B": {"count": 3, "shortest_Å": 2.21, "mean_Å": 2.39}, "N": {"count": 4, "shortest_Å": 1.97, "mean_Å": 2.14}, "Ti": {"count": 6, "shortest_Å": 2.6, "mean_Å": 2.99}}, "charge_e": 0.85, "volume_Å³": 18.0, "moment_μB": 0.0, "cell's_moment_μB": 0.4}, "jump_Å": 2.45, "neighbours_left_behind": 9, "other_atoms_that_moved_over_1_Å": [], "band": [[0.0, 0.0], [0.1, 0.65], [0.1, 0.73], [0.1, 0.65], [0.3, 0.53], [0.5, 0.93], [1.1, 1.76], [1.6, 2.03], [2.3, 1.38], [2.5, 1.03]], "other_bands'_tops_eV": ["2.03", "2.40 (unfinished)", "2.64 (unfinished)", "2.95 (unfinished)"], "moved_with_spin": false, "rise_in_the_cell's_pressure_from_start_to_top_GPa": 0.01}}, {"cell": 2, "solution_energy_eV": {"r²SCAN": 2.55, "PBEsol": 1.89, "RPBE": 2.51}, "barrier_eV": {"r²SCAN": 1.34, "PBEsol": 1.56, "RPBE": 1.12}, "top_over_the_element_eV": {"r²SCAN": 3.9, "PBEsol": 3.46, "RPBE": 3.63}, "end_over_start_eV": {"r²SCAN": -0.13, "PBEsol": -0.13, "RPBE": -0.26}, "log10_of_the_hop's_rate_per_s": {"100 °C": {"r²SCAN": -5.2, "PBEsol": -8.2, "RPBE": -2.2, "spread": 6.0}, "400 °C": {"r²SCAN": 3.1, "PBEsol": 1.4, "RPBE": 4.8, "spread": 3.4}}, "in_r²SCAN": {"start's_distance_from_the_void_Å": 0.2, "at_the_start": {"neighbours": {"B": {"count": 2, "shortest_Å": 2.72, "mean_Å": 2.76}, "N": {"count": 5, "shortest_Å": 2.09, "mean_Å": 2.22}, "Ti": {"count": 10, "shortest_Å": 2.59, "mean_Å": 3.0}}, "charge_e": 1.03, "volume_Å³": 14.5, "moment_μB": 0.0, "atoms_near": "N 1.53 0.31 1.39; N -1.19 0.67 -1.68; N 0.86 -2.07 -0.11; N -1.94 -0.58 0.99; N 1.59 0.73 -1.60; Ti -0.75 -2.24 1.05; B -1.06 -0.65 -2.41; Ti 1.86 -1.24 -1.57; Ti -0.47 2.55 -0.88; Ti 0.63 2.12 1.71; B -1.47 -0.27 2.38; N -0.97 1.07 2.65; Ti 2.82 1.15 0.04; Ti -2.81 -0.80 -0.85; Ti 2.28 -1.67 1.19; N 0.17 -1.35 -2.79; Ti -2.73 1.27 1.09; N 1.31 3.00 0.16; Ti 0.68 -0.24 3.22; Ti 0.60 0.86 -3.35; N -2.07 -2.91 -0.38"}, "host_atoms_displaced_over_1_Å_at_the_start": {}, "rise_in_the_cell's_pressure_on_insertion_GPa": 1.14, "estimated_change_at_a_relaxed_volume_eV": {"solution_energy": -0.03, "barrier": -0.13}, "at_the_top": {"neighbours": {"N": {"count": 4, "shortest_Å": 1.96, "mean_Å": 2.11}, "Ti": {"count": 8, "shortest_Å": 2.55, "mean_Å": 2.96}}, "charge_e": 1.08, "volume_Å³": 15.9, "moment_μB": 0.0}, "moving_most_across_the_top": "the guest", "at_the_end": {"neighbours": {"B": {"count": 1, "shortest_Å": 2.6, "mean_Å": 2.6}, "N": {"count": 6, "shortest_Å": 1.99, "mean_Å": 2.12}, "Ti": {"count": 7, "shortest_Å": 2.49, "mean_Å": 2.89}}, "charge_e": 1.72, "volume_Å³": 12.0, "moment_μB": 0.0}, "jump_Å": 2.72, "neighbours_left_behind": 11, "other_atoms_that_moved_over_1_Å": ["Ti 2.1"], "band": [[0.0, 0.0], [0.1, 0.31], [0.1, 0.37], [0.2, 0.5], [0.8, 0.21], [0.8, 0.42], [1.2], [1.9, 0.99], [2.2, -0.11], [2.2, -0.32], [2.7, -0.22]], "band's_warnings": ["neb_end_point"], "other_bands'_tops_eV": ["1.68 (unfinished)", "2.06 (unfinished)", "2.20 (unfinished)", "2.24 (unfinished)", "2.35 (unfinished)", "2.91 (unfinished)"], "moved_with_spin": false, "rise_in_the_cell's_pressure_from_start_to_top_GPa": 1.57}}, {"cell": 2, "solution_energy_eV": {"r²SCAN": 0.74, "PBEsol": 0.06, "RPBE": 0.72}, "barrier_eV": {"r²SCAN": 2.04, "PBEsol": 2.09, "RPBE": 1.85}, "top_over_the_element_eV": {"r²SCAN": 2.78, "PBEsol": 2.15, "RPBE": 2.57}, "end_over_start_eV": {"r²SCAN": -0.11, "PBEsol": -0.07, "RPBE": -0.19}, "log10_of_the_hop's_rate_per_s": {"100 °C": {"r²SCAN": -14.6, "PBEsol": -15.3, "RPBE": -12.1, "spread": 3.2}, "400 °C": {"r²SCAN": -2.1, "PBEsol": -2.5, "RPBE": -0.7, "spread": 1.8}}, "in_r²SCAN": {"start's_distance_from_the_void_Å": 0.2, "at_the_start": {"neighbours": {"B": {"count": 3, "shortest_Å": 2.25, "mean_Å": 2.6}, "N": {"count": 5, "shortest_Å": 2.01, "mean_Å": 2.21}, "Ti": {"count": 7, "shortest_Å": 2.62, "mean_Å": 2.93}}, "charge_e": 1.26, "volume_Å³": 13.4, "moment_μB": 0.0}, "host_atoms_displaced_over_1_Å_at_the_start": {}, "rise_in_the_cell's_pressure_on_insertion_GPa": 0.95, "estimated_change_at_a_relaxed_volume_eV": {"solution_energy": -0.02, "barrier": -0.04}, "at_the_top": {"neighbours": {"B": {"count": 3, "shortest_Å": 2.21, "mean_Å": 2.41}, "N": {"count": 4, "shortest_Å": 1.97, "mean_Å": 2.33}, "Ti": {"count": 7, "shortest_Å": 2.66, "mean_Å": 3.01}}, "charge_e": 1.26, "volume_Å³": 14.6, "moment_μB": 0.0, "atoms_near": "N 1.12 0.45 1.55; B -1.47 -1.59 0.40; N 0.76 -1.31 -1.65; B -1.27 0.82 -1.73; N -1.75 1.33 1.25; N 1.47 1.94 -0.83; Ti 1.12 0.73 -2.30; B -1.40 -1.16 2.02; Ti -1.37 -1.50 -1.81; Ti 0.60 -1.05 2.71; Ti -2.94 0.49 -0.21; Ti -0.13 1.92 2.33; B -2.11 0.34 2.34; Ti 3.07 0.79 -0.10; N -1.99 2.09 -1.43; B 1.78 2.83 0.26; B -2.99 -1.86 -0.26; B -0.96 0.18 -3.42; Ti 2.68 -1.73 -1.60"}, "moving_most_across_the_top": "the guest", "at_the_end": {"neighbours": {"B": {"count": 4, "shortest_Å": 2.2, "mean_Å": 2.46}, "N": {"count": 3, "shortest_Å": 2.07, "mean_Å": 2.12}, "Ti": {"count": 7, "shortest_Å": 2.82, "mean_Å": 3.03}}, "charge_e": 1.18, "volume_Å³": 14.9, "moment_μB": 0.0}, "jump_Å": 2.68, "neighbours_left_behind": 9, "other_atoms_that_moved_over_1_Å": ["Ti 2.8"], "band": [[0.0, 0.0], [0.1, 0.78], [0.2, 1.61], [0.3, 1.27], [0.5, 1.27], [1.0, 1.84], [1.3, 1.97], [1.8, 1.48], [2.3, 0.61], [2.7, -0.12], [2.7, -0.13]], "other_bands'_tops_eV": ["2.02", "3.48 (unfinished)", "4.47 (unfinished)", "4.62 (unfinished)"], "moved_with_spin": false, "rise_in_the_cell's_pressure_from_start_to_top_GPa": 0.79}}, {"cell": 3, "solution_energy_eV": {"r²SCAN": -0.07, "PBEsol": -0.52, "RPBE": -0.1}, "barrier_eV": {"r²SCAN": 4.1, "PBEsol": 4.09, "RPBE": 4.0}, "top_over_the_element_eV": {"r²SCAN": 4.04, "PBEsol": 3.58, "RPBE": 3.89}, "end_over_start_eV": {"r²SCAN": 3.82, "PBEsol": 3.9, "RPBE": 3.77}, "log10_of_the_hop's_rate_per_s": {"100 °C": {"r²SCAN": -42.5, "PBEsol": -42.4, "RPBE": -41.1, "spread": 1.4}, "400 °C": {"r²SCAN": -17.6, "PBEsol": -17.5, "RPBE": -16.8, "spread": 0.8}}, "in_r²SCAN": {"start's_distance_from_the_void_Å": 0.1, "at_the_start": {"neighbours": {"B": {"count": 4, "shortest_Å": 2.1, "mean_Å": 2.25}, "N": {"count": 3, "shortest_Å": 2.09, "mean_Å": 2.13}, "Ti": {"count": 7, "shortest_Å": 2.75, "mean_Å": 2.87}}, "charge_e": 1.01, "volume_Å³": 13.1, "moment_μB": 0.0, "cell's_moment_μB": 0.6, "atoms_near": "N 0.37 1.88 -0.82; N 1.85 -0.76 -0.59; B 0.64 0.29 1.98; N -2.13 0.52 0.19; B -0.54 -1.09 1.85; B -0.10 1.13 -2.04; B -2.00 -0.86 0.83; Ti 0.59 -1.18 -2.41; Ti 1.67 -1.73 1.35; Ti -2.13 -0.03 -1.87; Ti -0.65 -2.78 0.07; Ti -1.44 2.47 -0.20; N -1.25 -1.90 -1.81; Ti -1.66 1.05 2.29; Ti 2.10 2.16 0.25; B 2.10 -2.16 -0.99; N -0.50 2.63 1.71; N 1.84 0.13 2.70; N 2.62 1.64 -1.62; N -2.84 -2.11 0.55"}, "host_atoms_displaced_over_1_Å_at_the_start": {"N": 2}, "rise_in_the_cell's_pressure_on_insertion_GPa": 1.56, "estimated_change_at_a_relaxed_volume_eV": {"solution_energy": -0.05, "barrier": -0.08}, "at_the_top": {"neighbours": {"B": {"count": 3, "shortest_Å": 2.23, "mean_Å": 2.47}, "N": {"count": 3, "shortest_Å": 1.98, "mean_Å": 2.02}, "Ti": {"count": 7, "shortest_Å": 2.54, "mean_Å": 2.93}}, "charge_e": 1.0, "volume_Å³": 15.2, "moment_μB": 0.0}, "moving_most_across_the_top": "the guest", "at_the_end": {"neighbours": {"B": {"count": 2, "shortest_Å": 2.26, "mean_Å": 2.41}, "N": {"count": 4, "shortest_Å": 1.96, "mean_Å": 2.1}, "Ti": {"count": 7, "shortest_Å": 2.48, "mean_Å": 2.89}}, "charge_e": 0.92, "volume_Å³": 15.7, "moment_μB": 0.0}, "jump_Å": 2.39, "neighbours_left_behind": 8, "other_atoms_that_moved_over_1_Å": ["N 1.4", "N 1.1"], "band": [[0.0, 0.0], [0.2, 0.6], [0.9, 1.12], [1.3, 0.92], [1.5, 2.05], [2.0, 4.15], [2.4, 3.84]], "other_bands'_tops_eV": ["4.16", "4.16", "4.70 (unfinished)", "4.78 (unfinished)", "5.61 (unfinished)"], "proposed_paths_that_gave_no_band": 1, "moved_with_spin": false, "rise_in_the_cell's_pressure_from_start_to_top_GPa": 0.91}}, {"cell": 3, "took_the_site_of_a_host_atom": "B", "doubts": ["Some of these results are doubtful; see the notes after them."], "solution_energy_eV": {"PBEsol": -0.41, "RPBE": 0.41}, "barrier_eV": {"r²SCAN": 2.67, "PBEsol": 2.86, "RPBE": 2.34}, "top_over_the_element_eV": {"r²SCAN": 2.96, "PBEsol": 2.45, "RPBE": 2.75}, "end_over_start_eV": {"r²SCAN": 2.51, "PBEsol": 2.65, "RPBE": 2.22}, "log10_of_the_hop's_rate_per_s": {"100 °C": {"r²SCAN": -23.1, "PBEsol": -25.8, "RPBE": -18.7, "spread": 7.1}, "400 °C": {"r²SCAN": -6.8, "PBEsol": -8.3, "RPBE": -4.4, "spread": 3.9}}, "host_settled_by_eV": {"r²SCAN": 0.51}, "in_r²SCAN": {"start's_distance_from_the_void_Å": 2.9, "at_the_start": {"neighbours": {"B": {"count": 3, "shortest_Å": 2.31, "mean_Å": 2.41}, "N": {"count": 4, "shortest_Å": 2.02, "mean_Å": 2.18}, "Ti": {"count": 5, "shortest_Å": 2.72, "mean_Å": 2.85}}, "charge_e": 1.19, "volume_Å³": 14.4, "moment_μB": 0.0, "atoms_near": "N -1.00 -1.08 -1.39; N 0.21 0.25 2.14; N -2.18 0.31 0.51; N 2.24 0.29 0.24; B -0.06 1.89 -1.33; B 0.41 -1.18 -2.01; B 0.29 1.75 1.85; Ti 2.01 0.52 -1.75; Ti -1.52 -1.00 2.12; Ti -1.60 2.28 0.43; Ti 2.04 -0.94 1.84; B 2.35 1.75 0.36; Ti -2.36 0.46 -1.78; N 1.68 -2.47 0.94; B -3.04 -0.85 0.40; N 1.62 2.37 1.46; N 0.84 -0.24 -3.12; N -0.16 3.28 -0.77; N -0.70 -3.51 0.15; B 0.22 -0.33 3.57"}, "host_atoms_displaced_over_1_Å_at_the_start": {"B": 2, "N": 2, "Ti": 2}, "rise_in_the_cell's_pressure_on_insertion_GPa": 0.27, "estimated_change_at_a_relaxed_volume_eV": {"solution_energy": 0.01, "barrier": -0.07}, "at_the_top": {"neighbours": {"B": {"count": 2, "shortest_Å": 2.37, "mean_Å": 2.37}, "N": {"count": 4, "shortest_Å": 2.0, "mean_Å": 2.11}, "Ti": {"count": 6, "shortest_Å": 2.5, "mean_Å": 2.86}}, "charge_e": 0.99, "volume_Å³": 15.6, "moment_μB": 0.0}, "moving_most_across_the_top": "N, 2.1 Å from the guest", "at_the_end": {"neighbours": {"B": {"count": 2, "shortest_Å": 2.34, "mean_Å": 2.37}, "N": {"count": 4, "shortest_Å": 2.01, "mean_Å": 2.12}, "Ti": {"count": 6, "shortest_Å": 2.51, "mean_Å": 2.84}}, "charge_e": 0.92, "volume_Å³": 15.9, "moment_μB": 0.0, "cell's_moment_μB": 0.3}, "jump_Å": 2.25, "neighbours_left_behind": 8, "other_atoms_that_moved_over_1_Å": ["N 1.1"], "band": [[0.0, 0.0], [0.1, 0.13], [0.5, 0.4], [0.8, 0.69], [1.2, 1.33], [1.5, 1.59], [1.7, 1.49], [1.8, 1.88], [2.0, 2.35], [2.2, 2.52], [2.2, 2.36]], "other_bands'_tops_eV": ["3.27 (unfinished)", "3.69 (unfinished)", "4.01 (unfinished)"], "moved_with_spin": false, "rise_in_the_cell's_pressure_from_start_to_top_GPa": 2.34}, "notes_on_the_results": {"doubts": ["The host settled by 0.5 eV around this guest, so its cell is no longer quite the one that other guests met."]}}], "run_times": ["a search for paths on the learned potential PET-MAD-S 1.6 (121 atoms): 6,488 s on 16 vCPUs (AMD EPYC).", "r²SCAN relaxations and elastic bands in our DFT code, for a guest in a void, 17 runs (121 atoms): 15 to 159 s each on one H100.", "searches for saddles and their ends with a learned potential, and not DFT, 7 runs (121 atoms): 95 to 168 s each on one shared H100.", "searches for lower electronic states, and single points in r²SCAN, PBEsol and RPBE, in our DFT code, 8 runs (120 to 121 atoms): 27 to 112 s each on one H100.", "a search for paths on the learned potential PET-MAD-S 1.6 (121 atoms): 1,843 s on 4 vCPUs (Intel Xeon).", "r²SCAN relaxation of an element's crystal in our DFT code (1 atoms): 9 s on 8 vCPUs (AMD EPYC).", "PBEsol relaxation of an element's crystal in our DFT code (1 atoms): 7 s on 8 vCPUs (AMD EPYC).", "RPBE relaxation of an element's crystal in our DFT code (1 atoms): 8 s on 8 vCPUs (AMD EPYC).", "searches for lower electronic states, and single points in r²SCAN, PBEsol and RPBE, in our DFT code, 2 runs (120 atoms): 26 to 29 s each on one H200."]}